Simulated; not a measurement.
{"formula": "Ba3Mn2PuO9", "space_group": "P-3m1", "property": "Bader charges", "method": {"name": "r²SCAN+U (U = 1.7 eV on Mn and 1 eV on Pu), with Bader's analysis of the density", "program": "our DFT code", "known_error": "In our tests on over 100 crystals, our DFT code's and VASP's mean charges of an element differed by 0.01 e in the median, and by about 0.3 e at most, in perchlorates, where our DFT code's match a calculation with all the electrons."}, "notes": ["A Bader charge is not an oxidation state: in a salt it's usually smaller, and in an alloy it also counts how the atoms share the space.", "Our own script averages the atoms' charges, and gives any maximum of the density on a bond between two like atoms of a non-metal or metalloid to those atoms.", "Electrons between the atoms, as in an electride, count as an atom's unless the density has a maximum there.", "The values leave out spin–orbit coupling.", "The remaining notes are on the crystal's structure and ground state.", "r²SCAN+U can choose the wrong magnetic order, or give one to a crystal that really has none."], "caution": "The crystal's structure or ground state is in some doubt; see the notes after the results.", "structure": {"cell": {"a": 5.746, "c": 7.118}, "sites": [["Ba", "1a", 0, 0, 0], ["Ba", "2d", "1/3", "2/3", 0.3101], ["Mn", "2d", "1/3", "2/3", 0.8409], ["Pu", "1b", 0, 0, 0.5], ["O", "3e", 0.5, 0, 0], ["O", "6i", 0.1748, 0.8252, 0.6808]], "relaxed_in": "r²SCAN+U (U = 1.7 eV on Mn and 1 eV on Pu)", "starting_structure": "a calculated one from the Alexandria database"}, "values": {"mean_charges_e": {"Ba": 1.57, "Mn": 1.93, "Pu": 2.44, "O": -1.23}, "mean_basin_volumes_Å3": {"Ba": 21.1, "Mn": 7.2, "Pu": 14.5, "O": 12.4}}, "ground_state": {"method": "r²SCAN+U", "program": "our DFT code", "energy_above_hull_meV_per_atom": 72, "magnetic_order": "ferromagnetic", "kind_of_order_is_decided_in_this_method": false}, "notes_on_the_results": {"notes": ["The remaining notes are on the crystal's structure and ground state.", "The ground state's moments on plutonium are the spins alone, without the orbital moments that spin–orbit coupling brings. The real moments on plutonium, and their order, may be quite different, or they may vanish.", "The magnetic order is undecided, since the lowest states are too close to rank with confidence.", "The Mn ions lie on a symmetry axis and, by a rough count from the net moment, may have their d level partly filled, and no run started from a Jahn–Teller distortion that alternates from ion to ion. So r²SCAN+U could have missed a gap that needs such a distortion, or an order of the orbitals or charges.", "The crystal comes out as a metal with its U, which suits insulators: a U favours moments, and an order of charges or orbitals that would open a gap can be missed."]}, "run_times": {"this_property": ["Our DFT code, r²SCAN+U single point with Bader charges (15 atoms, 525 k-points, spin-polarised): 44 s on 16 vCPUs (Intel Xeon)."]}}